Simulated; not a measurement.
{"formula": "CuSCN", "space_group": "Pbca", "property": "the band gap in LAK, TASK, mTASK or HLE17, semilocal stand-ins for a hybrid", "method": {"name": "a meta-GGA made for gaps, starting from the crystal as relaxed in r²SCAN", "program": "VASP 6.6.1", "settings": {"functional": "mTASK"}, "run_in": "mTASK", "in_general": "Each meta-GGA is self-consistent on the ground state's structure and magnetic order, without spin–orbit coupling. Against measured gaps, our mean signed errors for s–p semiconductors and for insulators over 4.5 eV were: TASK +0.1 and −0.5 eV, mTASK +0.4 and +0.5, LAK −0.2 and −2.4, HLE17 −0.3 and −1.7, and r²SCAN −0.6 and −2.5. All were low for oxides with empty d shells, and TASK averaged −0.7 in oxides and fluorides. VASP gives the levels, and our own scripts find the band edges. Any check in GPAW calls Libxc through a wrapper of our own for LAK and HLE17, and makes some of its PAW files afresh."}, "structure": {"cell": {"a": 6.581, "b": 10.969, "c": 7.146}, "sites": [["Cu", "8c", 0.1411, 0.1858, 0.1534], ["C", "8c", 0.1379, 0.5755, 0.7956], ["N", "8c", 0.1186, 0.0221, 0.2336], ["S", "8c", 0.1698, 0.7149, 0.8814]], "relaxed_in": "r²SCAN", "starting_structure": "a calculated one from the Materials Project"}, "values": {"band_gap_in_mTASK_in_eV": 3.14, "excess_of_the_least_direct_gap_over_the_band_gap_in_mTASK_in_eV": 0.11}, "notes_on_the_results": {"notes": ["Band gap in mTASK, by VASP, on the structure that r²SCAN gave: 3.14 eV, indirect, from Γ to a point near k = (0, 0.42, 0.39). The least direct gap is 3.24 eV, at a point near k = (0.04, 0, 0.06). Here k is in the reciprocal axes of the conventional cell.", "Band gap in r²SCAN itself, by our DFT code in the ground state: 2.59 eV, indirect, from Γ to a point near k = (0, 0.5, 0.41)."]}, "run_times": {"this_calculation": ["VASP, mTASK ground state and band-edge search (32 atoms, 24 k-points): 27 min on 16 vCPUs (AMD EPYC)."]}}